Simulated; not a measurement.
{"formula": "Ti3V2Mn3", "space_group": "Immm", "property": "magnetic moments under pressure", "method": {"name": "r²SCAN, from cells of slightly less and more volume with the shape and atoms relaxed, at 0 K", "program": "dft", "known_error": "In our tests of r²SCAN on three strongly magnetic metals, the net moment's fall with pressure was within 12% of the measured one in two of them, but three times too small in YFe₂, and in 29 crystals whose d ln m/d ln V was 1 or more, another meta-GGA found no magnetic order in half, and typically differed by a factor of two in the rest."}, "notes": ["r²SCAN can give V, Cr or Mn moments that are too large, or that the real metal lacks, and may then make it far too soft. In one test, on ten metals in which a third or more of the atoms were of those elements and had at least 1 μB, three bulk moduli were 24 to 43% below the measured ones, and the rest within 18%.", "The remaining notes are on the crystal's structure and ground state.", "r²SCAN can give a metal moments that are too large, or that the real one lacks, and can choose the wrong order."], "values": {"log_moment_slope_with_log_volume": 6.13, "hydrostatic_bulk_modulus_GPa": 104}, "structure": {"cell": {"a": 3.001, "b": 4.317, "c": 16.821}, "sites": [["Ti", "2a", 0, 0, 0], ["Ti", "4j", 0.5, 0, 0.3799], ["V", "4i", 0, 0, 0.2415], ["Mn", "2c", 0.5, 0.5, 0], ["Mn", "4j", 0.5, 0, 0.1293]], "relaxed_in": "r²SCAN", "starting_structure": "a calculated one from the Alexandria database"}, "ground_state": {"method": "r²SCAN", "program": "dft", "energy_above_hull_meV_per_atom": 45, "magnetic_order": "antiferromagnetic"}, "notes_on_the_results": {"notes": ["With 2% less and more volume (steps of 0.02 in ln V), and the shape and atoms relaxed, in the same magnetic order, the pressure changes by +2.24 and −1.90 GPa, which is a bulk modulus of 104 GPa. Each 1% of volume changes a by 0.36%, b by 0.30% and c by 0.34%.", "The integral of the spin density's size, which is 1.21 μB per atom, changes by −12.49% when squeezed and by +12.04% when stretched, so d ln m/d ln V is 6.13."]}, "run_times": {"this_property": ["r²SCAN relaxation in a fixed cell, 6 runs (16 atoms, 384 k-points, spin-polarised): from 31 s (4 steps) to 59 s (2 steps) on 16 vCPUs, summing to 4.7 min."]}}